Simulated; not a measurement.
{"material": "amorphous Ga₀.₉Ba₀.₁O₁.₄₅ on 4H-SiC", "family": "amorphous insulators on GaN and silicon carbide", "design": {"channel": "4H-SiC", "host": "Ga", "guest": "Ba", "share": 0.1, "nitrogen": 0}, "what": "one cell of amorphous Ga₀.₉Ba₀.₁O₁.₄₅", "formula": "Ba5Ga44O71", "method": "Quenched from the melt with the learned potential PET-MAD, which also gave the vibrations, and relaxed with its cell in r²SCAN (our DFT code). The gap with vibrations is from one snapshot, so its difference from the gap at rest is noisy. A gap is at Γ. It passes over one filled level for every 20 anions, and up to as many empty ones that are spread over fewer than ten atoms. The optical permittivity is from r²SCAN in VASP.", "check_against_measurements": {"summary": "Barriers for holes were compared with 18 photoemission values from three groups, mostly of simple oxides on GaN. A change of insulator within one group's values was 0.63 eV off, against 1.03 eV for predicting no change, but among the metal oxides alone it was hardly better than predicting no change. Barriers for electrons failed the same check (1.6 eV off, no better than no change), and oxynitrides, the interface's own dipole and the other properties are unchecked.", "properties": {"barrier for holes": {"bar": "missed, with an error in a change of 0.63 eV, where 0.5 was allowed and predicting no change gives 1.03", "least_change_taken_as_resolved": "0.65 eV"}}, "failed": {"barrier for electrons": "an error in a change of 1.63 eV, against a bar of 0.50 and 1.60 for predicting no change"}}, "known_limit": "Against 12 measured cases on GaN and SiC, ten of this method's conduction edges were within about 0.8 eV, as often high as low. MgO's was about 3 eV too low, and that of an oxide of Al and Ti 1.5 eV too high. So a change in the barrier for electrons between insulators was no better than predicting none.", "caveats": ["By our own rule, a cell is partly crystallised if its cations' strongest Bragg peak is over half a perfect crystal's. Glassy ones have 0.15 to 0.4 of it, and some lie between.", "The hybrid's gaps of these glasses can miss those of real films by about 2 eV either way. Silica's is 9.9 eV against a measured 8.9 (Afanas'ev and Stesmans, 2000), and MgO's barriers on GaN are 2.3 eV for holes and 0.1 for electrons, against a measured 1.2 and 2.8 (Supardan and colleagues, 2019)."], "quench_ps": 13.8, "partly_crystallised": false, "density_g_cm3": 4.804, "optical_permittivity_zz": 3.218, "gap_ev": {"r2scan": 2.796, "hse06": 3.925, "dielectric_dependent_pbe0": 5.257, "dielectric_dependent_pbe0_with_vibrations": 4.978}, "cations": {"Ba": {"anions_around": 6.8, "median_bond_angstrom": 2.807}, "Ga": {"anions_around": 4.227, "median_bond_angstrom": 1.867}}, "largest_force_left_ev_angstrom": 0.034, "structure_from_learned_potential": {"lattice_angstrom": [[11.996, 0.0, 0.0], [0.0, 11.996, 0.0], [0.0, 0.0, 11.996]], "sites_fractional": [["O", 0.1004, 0.8903, 0.0741], ["O", 0.196, 0.3655, 0.6933], ["Ga", 0.6401, 0.7373, 0.6159], ["O", 0.5711, 0.1078, 0.6837], ["O", 0.0473, 0.3779, 0.8986], ["Ga", 0.1625, 0.7167, 0.5409], ["Ga", 0.046, 0.7102, 0.3097], ["O", 0.2577, 0.5214, 0.8569], ["O", 0.9026, 0.5728, 0.8548], ["Ga", 0.6375, 0.3392, 0.741], ["O", 0.2928, 0.2588, 0.8731], ["O", 0.0544, 0.6674, 0.0226], ["Ga", 0.4757, 0.8149, 0.1626], ["O", 0.8358, 0.4033, 0.1575], ["Ga", 0.7101, 0.2263, 0.9433], ["O", 0.2014, 0.9468, 0.415], ["Ga", 0.6824, 0.3933, 0.1581], ["O", 0.068, 0.3533, 0.2583], ["O", 0.6748, 0.2445, 0.099], ["Ga", 0.2236, 0.9715, 0.5606], ["Ga", 0.0883, 0.4483, 0.63], ["Ga", 0.0305, 0.0527, 0.7419], ["Ga", 0.6297, 0.0009, 0.3302], ["Ga", 0.098, 0.0471, 0.1012], ["Ga", 0.7804, 0.9375, 0.536], ["O", 0.2762, 0.0041, 0.7699], ["O", 0.1842, 0.7564, 0.2608], ["O", 0.0319, 0.5789, 0.2309], ["Ga", 0.2174, 0.8587, 0.7746], ["O", 0.3763, 0.3287, 0.4392], ["Ga", 0.832, 0.3532, 0.5828], ["O", 0.8516, 0.2952, 0.9126], ["O", 0.3301, 0.7364, 0.7125], ["Ga", 0.1942, 0.607, 0.9848], ["O", 0.8465, 0.5542, 0.3588], ["Ga", 0.9839, 0.1229, 0.5293], ["Ga", 0.2249, 0.8091, 0.1177], ["O", 0.9059, 0.9947, 0.4639], ["O", 0.6596, 0.373, 0.3119], ["O", 0.9215, 0.2744, 0.4791], ["Ga", 0.886, 0.5343, 0.2095], ["Ga", 0.9018, 0.9437, 0.3124], ["Ga", 0.3349, 0.0527, 0.1112], ["Ga", 0.2323, 0.1162, 0.8673], ["O", 0.3515, 0.9009, 0.1411], ["Ga", 0.2867, 0.4495, 0.4622], ["O", 0.0827, 0.1576, 0.8407], ["O", 0.7508, 0.7179, 0.7193], ["O", 0.5239, 0.7311, 0.5059], ["O", 0.9941, 0.1516, 0.0631], ["Ga", 0.0481, 0.8224, 0.9437], ["O", 0.2259, 0.0528, 0.0023], ["Ga", 0.8957, 0.4238, 0.8285], ["Ga", 0.5082, 0.5002, 0.5849], ["Ga", 0.5396, 0.1916, 0.172], ["O", 0.7445, 0.447, 0.7732], ["O", 0.0551, 0.9218, 0.8127], ["O", 0.7622, 0.9565, 0.683], ["O", 0.5503, 0.8754, 0.2905], ["O", 0.3004, 0.7221, 0.4768], ["Ga", 0.0553, 0.3177, 0.402], ["Ba", 0.9519, 0.7398, 0.7053], ["O", 0.1654, 0.7502, 0.8664], ["Ga", 0.6937, 0.499, 0.3986], ["O", 0.0388, 0.6988, 0.4602], ["O", 0.2122, 0.4758, 0.0753], ["O", 0.5943, 0.3027, 0.8823], ["O", 0.7336, 0.4574, 0.5381], ["O", 0.0853, 0.1671, 0.4142], ["O", 0.5131, 0.3711, 0.6639], ["Ga", 0.4974, 0.3654, 0.3476], ["O", 0.5981, 0.5038, 0.1024], ["O", 0.4688, 0.326, 0.2031], ["O", 0.1195, 0.0761, 0.6117], ["Ga", 0.8092, 0.7039, 0.3815], ["Ga", 0.6579, 0.6374, 0.0639], ["O", 0.4605, 0.1173, 0.0687], ["O", 0.7699, 0.7827, 0.5073], ["Ba", 0.3724, 0.2205, 0.6461], ["O", 0.2974, 0.6961, 0.054], ["O", 0.1364, 0.5993, 0.6487], ["O", 0.9462, 0.4159, 0.674], ["O", 0.59, 0.7747, 0.0781], ["O", 0.6613, 0.6497, 0.9146], ["Ga", 0.1469, 0.0538, 0.3317], ["Ba", 0.4258, 0.4004, 0.0034], ["O", 0.5774, 0.6013, 0.6754], ["Ga", 0.1496, 0.4744, 0.2117], ["Ba", 0.6846, 0.871, 0.8812], ["Ga", 0.6975, 0.5893, 0.7841], ["Ga", 0.539, 0.9843, 0.6078], ["O", 0.4327, 0.6983, 0.2632], ["O", 0.8964, 0.7979, 0.9275], ["O", 0.6707, 0.6524, 0.3328], ["Ga", 0.5483, 0.736, 0.3593], ["Ga", 0.2792, 0.5901, 0.7177], ["O", 0.1337, 0.4182, 0.4857], ["O", 0.7352, 0.0942, 0.8738], ["Ga", 0.9052, 0.6532, 0.9825], ["O", 0.7431, 0.2538, 0.6646], ["O", 0.1583, 0.8451, 0.6265], ["O", 0.5446, 0.8469, 0.6783], ["O", 0.9097, 0.7893, 0.2974], ["O", 0.5305, 0.4975, 0.4314], ["Ba", 0.8688, 0.2058, 0.2332], ["Ga", 0.9933, 0.2376, 0.9399], ["O", 0.7707, 0.0027, 0.2698], ["O", 0.0178, 0.0168, 0.2472], ["O", 0.9133, 0.1161, 0.6676], ["Ga", 0.1907, 0.3723, 0.8443], ["O", 0.8145, 0.6308, 0.1059], ["O", 0.2557, 0.5279, 0.3282], ["Ga", 0.2987, 0.6771, 0.3288], ["Ga", 0.7352, 0.1064, 0.7186], ["Ga", 0.4075, 0.792, 0.5908], ["O", 0.3488, 0.5215, 0.5904], ["O", 0.3838, 0.9495, 0.5671], ["O", 0.2166, 0.094, 0.2036], ["O", 0.6401, 0.9806, 0.4844], ["O", 0.5653, 0.1331, 0.3064]]}, "structure_after_r2scan": {"lattice_angstrom": [[11.601, 0.146, 0.247], [0.146, 11.851, -0.123], [0.247, -0.123, 12.303]], "sites_fractional": [["O", 0.1084, 0.8965, 0.0642], ["O", 0.1952, 0.366, 0.6898], ["Ga", 0.6388, 0.7326, 0.6251], ["O", 0.568, 0.1058, 0.6904], ["O", 0.048, 0.3851, 0.8968], ["Ga", 0.1535, 0.7122, 0.5372], ["Ga", 0.0488, 0.7111, 0.3045], ["O", 0.2577, 0.5211, 0.8484], ["O", 0.886, 0.576, 0.8624], ["Ga", 0.6246, 0.3338, 0.7509], ["O", 0.302, 0.2565, 0.8587], ["O", 0.0549, 0.6725, 0.0232], ["Ga", 0.4879, 0.8282, 0.1715], ["O", 0.8402, 0.4051, 0.1455], ["Ga", 0.7109, 0.2253, 0.9435], ["O", 0.2004, 0.9414, 0.4065], ["Ga", 0.6813, 0.3906, 0.1599], ["O", 0.0727, 0.3531, 0.2635], ["O", 0.6858, 0.239, 0.097], ["Ga", 0.2186, 0.9664, 0.5481], ["Ga", 0.0869, 0.4489, 0.6267], ["Ga", 0.0325, 0.059, 0.7408], ["Ga", 0.6262, 0.0171, 0.3436], ["Ga", 0.1044, 0.0538, 0.1002], ["Ga", 0.7839, 0.9314, 0.5393], ["O", 0.2797, 0.9961, 0.7708], ["O", 0.1896, 0.7553, 0.2515], ["O", 0.0341, 0.5814, 0.2226], ["Ga", 0.2124, 0.8556, 0.7654], ["O", 0.3744, 0.3152, 0.4312], ["Ga", 0.8214, 0.361, 0.5909], ["O", 0.8505, 0.2968, 0.9082], ["O", 0.3247, 0.7347, 0.7042], ["Ga", 0.1918, 0.6005, 0.9785], ["O", 0.8535, 0.5412, 0.3561], ["Ga", 0.9834, 0.1271, 0.5299], ["Ga", 0.2286, 0.8013, 0.1081], ["O", 0.9073, 0.9958, 0.4639], ["O", 0.6751, 0.3612, 0.3106], ["O", 0.9211, 0.28, 0.4871], ["Ga", 0.885, 0.5359, 0.2041], ["Ga", 0.9007, 0.948, 0.3138], ["Ga", 0.3447, 0.0481, 0.1076], ["Ga", 0.241, 0.1145, 0.8646], ["O", 0.3523, 0.895, 0.1362], ["Ga", 0.2972, 0.4506, 0.4538], ["O", 0.0854, 0.1586, 0.842], ["O", 0.7296, 0.7201, 0.7462], ["O", 0.5295, 0.7278, 0.5064], ["O", 0.9984, 0.1612, 0.0643], ["Ga", 0.045, 0.8322, 0.941], ["O", 0.2397, 0.067, 0.0024], ["Ga", 0.8895, 0.4266, 0.828], ["Ga", 0.5196, 0.4906, 0.5805], ["Ga", 0.5487, 0.1861, 0.1686], ["O", 0.7354, 0.4454, 0.7691], ["O", 0.0466, 0.9266, 0.8101], ["O", 0.7646, 0.9498, 0.6835], ["O", 0.5527, 0.8877, 0.2987], ["O", 0.2973, 0.7211, 0.4711], ["Ga", 0.0586, 0.3205, 0.4048], ["Ba", 0.9386, 0.746, 0.7173], ["O", 0.1568, 0.7495, 0.8574], ["Ga", 0.6923, 0.4953, 0.3937], ["O", 0.0336, 0.6919, 0.4514], ["O", 0.213, 0.4721, 0.0714], ["O", 0.5882, 0.3032, 0.8922], ["O", 0.7213, 0.4637, 0.5362], ["O", 0.0894, 0.1668, 0.4136], ["O", 0.5053, 0.3691, 0.6687], ["Ga", 0.5078, 0.3362, 0.3454], ["O", 0.5969, 0.5155, 0.1356], ["O", 0.4813, 0.3262, 0.1957], ["O", 0.1228, 0.0808, 0.6091], ["Ga", 0.8229, 0.6933, 0.3978], ["Ga", 0.6539, 0.6368, 0.0663], ["O", 0.4937, 0.0757, 0.0858], ["O", 0.7778, 0.7711, 0.5259], ["Ba", 0.3637, 0.2188, 0.6332], ["O", 0.3033, 0.6868, 0.0371], ["O", 0.1293, 0.6015, 0.6464], ["O", 0.9406, 0.4205, 0.6755], ["O", 0.6024, 0.7845, 0.0785], ["O", 0.6073, 0.6025, 0.9293], ["Ga", 0.1511, 0.0518, 0.3257], ["Ba", 0.4373, 0.4447, 0.0068], ["O", 0.5676, 0.5995, 0.6766], ["Ga", 0.1553, 0.4717, 0.2103], ["Ba", 0.6657, 0.8861, 0.8883], ["Ga", 0.6731, 0.5865, 0.7955], ["Ga", 0.534, 0.9834, 0.6141], ["O", 0.4441, 0.706, 0.2637], ["O", 0.8889, 0.804, 0.9336], ["O", 0.6802, 0.6547, 0.343], ["Ga", 0.5542, 0.745, 0.3632], ["Ga", 0.2776, 0.5863, 0.71], ["O", 0.1381, 0.4205, 0.4849], ["O", 0.7366, 0.0932, 0.8686], ["Ga", 0.9057, 0.6579, 0.9852], ["O", 0.7344, 0.2532, 0.6631], ["O", 0.1487, 0.8456, 0.6201], ["O", 0.5358, 0.8467, 0.6792], ["O", 0.9061, 0.791, 0.3043], ["O", 0.5273, 0.4811, 0.4277], ["Ba", 0.8746, 0.2168, 0.2409], ["Ga", 0.9962, 0.2456, 0.9438], ["O", 0.7693, 0.018, 0.2763], ["O", 0.0204, 0.0179, 0.2444], ["O", 0.9106, 0.1174, 0.6683], ["Ga", 0.1961, 0.3706, 0.8373], ["O", 0.8115, 0.6349, 0.1061], ["O", 0.2626, 0.5266, 0.3221], ["Ga", 0.3036, 0.6781, 0.3253], ["Ga", 0.7395, 0.1047, 0.7171], ["Ga", 0.4046, 0.7894, 0.5857], ["O", 0.3513, 0.5193, 0.5823], ["O", 0.3815, 0.9485, 0.5599], ["O", 0.2237, 0.0974, 0.2016], ["O", 0.6407, 0.9808, 0.4894], ["O", 0.5584, 0.1536, 0.3155]]}, "run_times": ["r²SCAN and HSE06 on the channel's crystal in our DFT code (8 atoms): 8 s on 16 vCPUs (Intel Xeon).", "melt, quench and vibrations of the glass with PET-MAD, 6 runs (120 atoms): 2,354 to 5,674 s each on 4 vCPUs (AMD EPYC).", "r²SCAN relaxation of the glass in our DFT code, 6 runs (120 atoms): 189 to 920 s each on 16 vCPUs (AMD EPYC, Intel Xeon).", "levels of the glass in our DFT code, once with HSE06 and twice with dielectric-dependent PBE0, 6 runs (120 atoms): 683 to 1,660 s each on 16 vCPUs (Intel Xeon).", "melt and quench of the insulator on the channel with PET-MAD, 10 runs (295 atoms): 1,328 to 2,209 s each on 16 vCPUs (AMD EPYC).", "r²SCAN relaxation of the stack in our DFT code, 10 runs (391 atoms): 235 to 447 s each on 16 vCPUs (Intel Xeon)."]}